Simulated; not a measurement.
{"formula": "Mg2Pd3Au4", "space_group": "C2/m", "property": "relaxed structure and formation energy", "method": {"name": "r²SCAN", "program": "dft", "known_error": "On alloys and other crystals with few anions or none in our tests, it missed measured formation enthalpies by 0.05 eV per atom and volumes by 1.5% on average. Its competing phases and elements may have used any of our builds. Put on one zero, their energies agreed within 0.13 meV per atom in nine of ten, but about one magnetic run in fifty ended in another state."}, "notes": ["A learned potential took the relaxation's first steps, and DFT finished it. No distortion of lower symmetry was looked for, except any that an order of spins or orbitals brings, so the crystal may be unstable against one.", "The values with spin–orbit coupling rest on a further run, with no atom moved. All the others leave it out.", "The hull is built from a list of measured and predicted phases of these elements, in the same method. Most of those were relaxed by a learned potential and then loosely by DFT, which in a few left the potential's cell as it was.", "In our tests the cohesive energies of 22 transition metals missed by 0.4 eV per atom on average, and a compound carries its elements' errors in proportion.", "The states at the Fermi level are averaged over about 0.1 eV.", "A label such as Pd1 counts that element's sites, in the structure's order.", "The formation energy is relative to hcp Mg, fcc Pd (ferromagnetic in r²SCAN, unlike the real metal; the moments lower that metal by about 10 meV per Pd atom) and fcc Au.", "Our list of phases has no other structure of this formula, so none was compared."], "structure": {"cell": {"a": 12.259, "b": 3.976, "c": 6.376, "beta": 108.76}, "sites": [["Mg", "4i", 0.3454, 0, 0.0058], ["Pd", "2a", 0, 0, 0], ["Pd", "4i", 0.1144, 0, 0.6757], ["Au", "4i", 0.2224, 0, 0.3169], ["Au", "4i", 0.4445, 0, 0.6651]], "relaxed_in": "r²SCAN", "before_relaxation": {"source": "a calculated one from the Alexandria database", "space_group": "C2/m", "cell": {"a": 12.327, "b": 4.026, "c": 6.445, "beta": 108.67}, "sites": [["Mg", "4i", 0.3457, 0, 0.0058], ["Pd", "2a", 0, 0, 0], ["Pd", "4i", 0.115, 0, 0.6767], ["Au", "4i", 0.2222, 0, 0.317], ["Au", "4i", 0.4443, 0, 0.6642]]}}, "values": {"formation_energy_eV_per_atom": -0.436, "energy_above_hull_meV_per_atom": 64, "cohesive_energy_eV_per_atom": 3.7, "band_gap_eV": 0.0, "states_at_fermi_level_per_eV_per_atom": 0.3, "unenhanced_sommerfeld_coefficient_mJ_per_K2_per_mol_of_atoms": 0.72, "density_g_per_cm3": 13.04, "volume_Å3_per_atom": 16.35, "magnetic_order": "none", "formation_energy_with_spin_orbit_eV_per_atom": -0.44, "band_gap_with_spin_orbit_eV": 0.0, "states_at_fermi_level_with_spin_orbit_per_eV_per_atom": 0.31, "dimensions_of_bonding": 3, "is_polar": false, "nearest_neighbours_Å": {"Mg–Au": 2.75, "Mg–Pd": 2.76}, "neighbours": {"Mg": "5 Au at 2.75 to 2.85 Å, 5 Pd (2 at 2.76, 2 at 2.77 and 1 at 2.94 Å) and 2 Mg at 3.05 Å [cuboctahedron]", "Pd1": "4 Mg at 2.76 Å, 6 Au (2 at 2.82 and 4 at 2.84 Å) and 2 Pd at 2.85 Å [cuboctahedron]", "Pd2": "3 Mg (2 at 2.77 and 1 at 2.94 Å), 7 Au (2 at 2.81, 4 at 2.86 and 1 at 2.99 Å) and 2 Pd at 2.85 and 2.97 Å [cuboctahedron]", "Au1": "3 Mg (2 at 2.79 and 1 at 2.85 Å), 4 Pd (2 at 2.81, 1 at 2.82 and 1 at 2.99 Å) and 5 Au (2 at 2.88, 1 at 2.91 and 2 at 2.97 Å) [cuboctahedron]", "Au2": "2 Mg at 2.75 and 2.81 Å, 6 Pd (2 at 2.84 and 4 at 2.86 Å) and 4 Au (1 at 2.85, 2 at 2.88 and 1 at 2.91 Å) [cuboctahedron]"}, "lowest_mixture_of_other_formulas": [{"formula": "Mg2Pd3Au3", "space_group": "Pmmm", "share_of_atoms": 0.646, "formation_energy_eV_per_atom": -0.554, "structure_is_from": "OQMD"}, {"formula": "MgPdAu2", "space_group": "P4/mmm", "share_of_atoms": 0.242, "formation_energy_eV_per_atom": -0.536, "structure_is_from": "Alexandria"}, {"formula": "Pd3Au8", "space_group": "C2/m", "share_of_atoms": 0.111, "formation_energy_eV_per_atom": -0.099, "structure_is_from": "Alexandria"}], "energy_above_that_mixture_meV_per_atom": 64}, "notes_on_the_results": {"notes": ["No lower state came from starting with parallel spins."]}, "run_times": {"relaxation_and_ground_state": ["The learned potential PET-MAD, first guess at the structure, which DFT may not use (9 atoms): 9 s on 4 vCPUs (AMD EPYC).", "r²SCAN single point, 2 runs (9 atoms): 14 s (225 k-points, light settings) and 15 s (72 k-points, spin-polarised) on 4 vCPUs (Intel Xeon).", "r²SCAN single point, 3 runs (9 atoms): from 4 s (225 k-points, spin-polarised, light settings) to 15 s (640 k-points) on 16 vCPUs, summing to 27 s.", "r²SCAN relaxation, 2 runs (9 atoms): 9 s (640 k-points, 4 steps) and 11 s (270 k-points, 5 steps) on 16 vCPUs.", "r²SCAN single point with band energies (9 atoms, 360 k-points, bands at 463 k-points): 22 s on 16 vCPUs (Intel Xeon).", "r²SCAN single point with density of states (9 atoms, 135 k-points, 1,080-point k-mesh for the density of states): 5 s on 16 vCPUs (AMD EPYC).", "r²SCAN+SOC single point with density of states (9 atoms, 135 k-points, 1,080-point k-mesh for the density of states): 36 s on 16 vCPUs (Intel Xeon).", "Together these used 32 vCPU-minutes."]}}